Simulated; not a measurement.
{"formula": "PuO(OH)", "space_group": "P2_1/m", "property": "altermagnetism and spin splitting", "method": {"name": "r²SCAN+U (U = 1 eV on Pu)", "program": "dft", "known_error": "Its classing of a given order agreed with a second analysis for all 137 antiferromagnets in our tests, so it is as sure as the calculated order and structure."}, "notes": ["The values leave out spin–orbit coupling.", "The remaining notes are on the crystal's structure and ground state.", "The moments on plutonium are the spins alone, without the orbital moment, which opposes the spin and is usually as large or larger. The real moments on plutonium, and their order, may be quite different, or they may vanish. With five 5f electrons plutonium's real moment is about 1 μB at most, and with six it is zero, so a larger spin here doesn't mean a larger real moment.", "With spin–orbit coupling a gap in r²SCAN+U is usually too narrow, so it needn't be nearer the real one than the gap without.", "r²SCAN+U can choose the wrong magnetic order, or give one to a crystal that really has none."], "structure": {"cell": {"a": 4.378, "b": 3.82, "c": 6.265, "beta": 106.61}, "sites": [["Pu", "2e", 0.1785, 0.25, 0.3066], ["O", "2e", 0.7378, 0.25, 0.4597], ["O", "2e", 0.7457, 0.25, 0.9386], ["H", "2e", 0.5224, 0.25, 0.9305]], "relaxed_in": "r²SCAN+U (U = 1 eV on Pu)", "starting_structure": "a calculated one from the Open Quantum Materials Database"}, "values": {"is_altermagnet": false, "largest_spin_moment_within_a_sphere_μB": 4.4}, "ground_state": {"method": "r²SCAN+U", "program": "dft", "energy_above_hull_meV_per_atom": 66, "magnetic_order": "antiferromagnetic"}, "notes_on_the_results": {"notes": ["In the calculated order, spins are opposed in all of the Pu–Pu pairs at 3.68 Å and in all at 3.76 Å. The real crystal's pattern can be another.", "It isn't an altermagnet, since an inversion takes one spin's atoms to the other's, which makes the two spins' bands the same at every k-point. None of the orders that were searched is one."]}}